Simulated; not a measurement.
{"material": "monolayer MoSSe (S side down) on ZrTe₂", "family": "contacts to monolayer semiconductors", "design": {"channel": "S-down-MoSSe", "contact": "ZrTe2", "face": null}, "system": "monolayer MoSSe (S side down) on ZrTe₂", "channel": "MoSSe (S side down)", "contact": "ZrTe₂", "contact_structure": "1T", "contact_face": "(0001)", "method": "One unstrained sheet on a slab of the contact, relaxed in r²SCAN+rVV10 by our DFT code, with 0.1 eV of Gaussian smearing, from a structure that the learned potential PET-MAD had chosen and relaxed. The free sheet's HSE06 band edges, with spin–orbit shifts from r²SCAN in VASP, are placed by the electrostatic potential at the sheet's innermost atoms. The values are the cells' weighted mean.", "check_against_measurements": {"summary": "Against published spectra of 18 monolayers on clean conductors (such as those of Bruix et al.), hole barriers were 0.20 eV off (root mean square, and 0.64 at worst), and the change from one channel to another 0.13 eV off, while three monolayer transistors' electron barriers (Xing et al. and Liu et al.) were 0.16 to 0.63 eV under the calculated ones. The change from one contact to another is much less sure: in those spectra it was 0.23 eV off, no better than predicting no change (0.20), and in devices, mostly of thicker flakes that were calculated as one sheet, it was 0.34 eV off against 0.42, a gain that rests on one laboratory's series, with only 5 of 14 large calculated changes measured at half their size or more. One more measured contact gave no result, as its relaxation didn't settle. A later comparison, with one spectrum each of MoSSe, WSSe, PtTe₂, phosphorene, arsenene and PbI₂ (such as that of Sakano et al.), was worse: their hole barriers were 0.38 eV off (0.73 for phosphorene), and a change of channel 0.41 eV, against 0.73 for predicting none. Beyond those, only the dichalcogenides of Mo and W, PtSe₂, InSe and GaSe were compared. The other properties, the metallic compounds and most of the other contacts weren't.", "properties": {"electron barrier": {"bar": "missed, with an error of 0.23 eV in a change of contact in spectra, against 0.20 for predicting no change, though it met the bar in devices and, over all the spectra, for a change of channel", "least_change_taken_as_resolved": "0.45 eV"}, "hole barrier": {"bar": "missed, with an error of 0.23 eV in a change of contact in spectra, against 0.20 for predicting no change, though it met the bar in devices and, over all the spectra, for a change of channel", "least_change_taken_as_resolved": "0.45 eV"}}, "failed": {"a barrier's change between two contacts, against spectra": "an error in a change of 0.23 eV, against a bar of 0.40 and 0.20 for predicting no change, though it beat that against devices"}}, "limits": "This is an ideal, clean and static contact to an undoped sheet, unlike a metal that is evaporated straight onto one. The free sheet's edges are moved rigidly, which leaves out the contact's screening of the gap and the mixing of their states. Barriers read from transistors can be far lower. Only pure Fe, Co and Ni have spin, and no charge density wave is looked for, though a contact's free top layer can relax into one. The sheet can shift one thin slab's work function by up to about 0.3 eV.", "notes": ["its edges are moved with the potential at its middle, so once carriers enter a band that lies on one side, the barriers can be off by about 0.3 eV"], "definitions": "The electron barrier is the sheet's conduction edge less the Fermi level, and the hole barrier the Fermi level less its valence edge. The spacing is between the two facing planes of atoms. The work of separation parts the two without letting either relax.", "free_sheet": {"structure": "Janus 2H", "lattice_A": [3.237, 3.237], "ionisation_energy_eV": 6.376, "electron_affinity_eV": 4.429}, "values": {"electron_barrier_eV": 0.624, "hole_barrier_eV": 1.323, "work_function_of_slab_underside_eV": 5.034, "vacuum_level_change_on_adding_sheet_eV": -0.715, "rigid_work_of_separation_J_per_m2": 0.269, "spacing_between_outer_planes_A": 3.466}, "cells": [{"contact_thickness": "2 layers", "contact_strains": [-0.0254, -0.0254], "area_A2": 117.94, "weight": 0.445, "values": {"electron_barrier_eV": 0.576, "hole_barrier_eV": 1.371, "work_function_of_slab_underside_eV": 4.98, "vacuum_level_change_on_adding_sheet_eV": -0.709, "rigid_work_of_separation_J_per_m2": 0.277, "spacing_between_outer_planes_A": 3.47}, "largest_force_eV_per_A": 0.023, "structure_from_learned_potential": {"cell_A": [[-3.237, 11.212, 0.0], [-8.092, -8.409, 0.0], [0.0, 0.0, 31.487]], "symbols": ["Mo", "S", "Se", "Mo", "S", "Se", "Mo", "S", "Se", "Mo", "S", "Se", "Mo", "S", "Se", "Mo", "S", "Se", "Mo", "S", "Se", "Mo", "S", "Se", "Mo", "S", "Se", "Mo", "S", "Se", "Mo", "S", "Se", "Mo", "S", "Se", "Mo", "S", "Se", "Te", "Te", "Te", "Te", "Te", "Te", "Te", "Te", "Te", "Zr", "Zr", "Zr", "Zr", "Zr", "Zr", "Zr", "Zr", "Zr", "Te", "Te", "Te", "Te", "Te", "Te", "Te", "Te", "Te", "Te", "Te", "Te", "Te", "Te", "Te", "Te", "Te", "Te", "Zr", "Zr", "Zr", "Zr", "Zr", "Zr", "Zr", "Zr", "Zr", "Te", "Te", "Te", "Te", "Te", "Te", "Te", "Te", "Te"], "positions_A": [[-16.488, -4.164, 22.793], [-16.489, -2.286, 21.284], [-16.485, -2.3, 24.487], [-18.108, -1.364, 22.812], [-18.111, 0.496, 21.284], [-18.113, 0.511, 24.487], [-19.731, 1.437, 22.793], [-19.728, 3.3, 21.255], [-19.73, 3.314, 24.465], [-14.872, -1.358, 22.799], [-14.885, 0.51, 21.27], [-14.868, 0.513, 24.477], [-16.496, 1.442, 22.798], [-16.499, 3.302, 21.256], [-16.492, 3.317, 24.467], [-18.112, 4.244, 22.781], [-18.109, 6.12, 21.255], [-18.103, 6.112, 24.465], [-13.256, 1.442, 22.782], [-13.25, 3.311, 21.253], [-13.257, 3.309, 24.463], [-14.875, 4.242, 22.778], [-14.867, 6.112, 21.25], [-14.875, 6.109, 24.463], [-16.488, 7.049, 22.78], [-16.496, 8.925, 21.258], [-16.484, 8.914, 24.468], [-10.018, 1.44, 22.778], [-10.007, 3.317, 21.258], [-10.016, 3.304, 24.468], [-11.633, 4.24, 22.788], [-11.62, 6.112, 21.275], [-11.642, 6.105, 24.48], [-13.253, 7.042, 22.788], [-13.249, 8.907, 21.26], [-13.259, 8.914, 24.469], [-14.872, 9.85, 22.78], [-14.875, 11.72, 21.248], [-14.871, 11.719, 24.46], [-2.154, 7.49, 17.686], [-4.854, 4.675, 17.694], [-1.085, 3.754, 17.687], [-7.552, 1.872, 17.693], [-3.765, 0.94, 17.693], [-0.004, 0.003, 17.686], [-6.46, -1.855, 17.679], [-5.92, 8.407, 17.684], [-8.637, 5.602, 17.682], [-2.704, 5.296, 15.873], [-5.394, 2.483, 15.88], [-1.617, 1.559, 15.872], [-8.09, -0.315, 15.869], [-4.305, -1.25, 15.872], [-3.776, 9.028, 15.863], [-7.016, -4.05, 15.875], [-6.478, 6.218, 15.875], [-9.175, 3.414, 15.871], [-8.63, -2.489, 14.046], [-3.238, 3.119, 14.049], [-7.549, -6.224, 14.046], [-5.925, 0.314, 14.048], [-2.153, -0.616, 14.042], [-9.704, 1.247, 14.039], [-4.852, -3.426, 14.049], [-4.318, 6.851, 14.043], [-7.009, 4.045, 14.049], [-2.158, 7.475, 10.643], [-4.855, 4.672, 10.643], [-1.079, 3.737, 10.643], [-7.552, 1.869, 10.643], [-3.776, 0.934, 10.643], [0.0, 0.0, 10.643], [-6.473, -1.869, 10.643], [-5.934, 8.409, 10.643], [-8.631, 5.606, 10.643], [-2.697, 5.295, 8.823], [-5.394, 2.492, 8.823], [-1.618, 1.557, 8.823], [-8.092, -0.311, 8.823], [-4.316, -1.246, 8.823], [-3.776, 9.032, 8.823], [-7.013, -4.049, 8.823], [-6.473, 6.229, 8.823], [-9.17, 3.426, 8.823], [-8.631, -2.492, 7.0], [-3.237, 3.114, 7.0], [-7.552, -6.229, 7.0], [-5.934, 0.311, 7.0], [-2.158, -0.623, 7.0], [-9.71, 1.246, 7.0], [-4.855, -3.426, 7.0], [-4.316, 6.852, 7.0], [-7.013, 4.049, 7.0]]}, "structure_after_dft": {"cell_A": [[-3.237, 11.212, 0.0], [-8.092, -8.409, 0.0], [0.0, 0.0, 31.487]], "symbols": ["Mo", "S", "Se", "Mo", "S", "Se", "Mo", "S", "Se", "Mo", "S", "Se", "Mo", "S", "Se", "Mo", "S", "Se", "Mo", "S", "Se", "Mo", "S", "Se", "Mo", "S", "Se", "Mo", "S", "Se", "Mo", "S", "Se", "Mo", "S", "Se", "Mo", "S", "Se", "Te", "Te", "Te", "Te", "Te", "Te", "Te", "Te", "Te", "Zr", "Zr", "Zr", "Zr", "Zr", "Zr", "Zr", "Zr", "Zr", "Te", "Te", "Te", "Te", "Te", "Te", "Te", "Te", "Te", "Te", "Te", "Te", "Te", "Te", "Te", "Te", "Te", "Te", "Zr", "Zr", "Zr", "Zr", "Zr", "Zr", "Zr", "Zr", "Zr", "Te", "Te", "Te", "Te", "Te", "Te", "Te", "Te", "Te"], "positions_A": [[-16.482, -4.158, 22.668], [-16.487, -2.28, 21.167], [-16.479, -2.297, 24.374], [-18.104, -1.362, 22.692], [-18.11, 0.497, 21.169], [-18.112, 0.514, 24.375], [-19.727, 1.44, 22.67], [-19.727, 3.302, 21.133], [-19.727, 3.318, 24.349], [-14.868, -1.354, 22.677], [-14.885, 0.513, 21.152], [-14.866, 0.517, 24.363], [-16.495, 1.445, 22.677], [-16.499, 3.303, 21.134], [-16.491, 3.323, 24.35], [-18.11, 4.249, 22.654], [-18.107, 6.124, 21.13], [-18.098, 6.116, 24.347], [-13.254, 1.445, 22.656], [-13.248, 3.311, 21.128], [-13.256, 3.311, 24.346], [-14.872, 4.244, 22.65], [-14.864, 6.114, 21.124], [-14.872, 6.111, 24.342], [-16.485, 7.053, 22.65], [-16.493, 8.93, 21.135], [-16.478, 8.916, 24.351], [-10.014, 1.444, 22.652], [-10.004, 3.32, 21.138], [-10.012, 3.307, 24.351], [-11.63, 4.243, 22.663], [-11.615, 6.112, 21.155], [-11.64, 6.105, 24.366], [-13.247, 7.043, 22.662], [-13.245, 8.908, 21.138], [-13.257, 8.914, 24.353], [-14.867, 9.853, 22.654], [-14.872, 11.723, 21.127], [-14.868, 11.722, 24.343], [-2.159, 7.485, 17.672], [-4.857, 4.667, 17.681], [-1.09, 3.747, 17.668], [-7.554, 1.866, 17.676], [-3.766, 0.936, 17.681], [-0.004, -0.005, 17.671], [-6.465, -1.86, 17.66], [-5.92, 8.403, 17.666], [-8.638, 5.593, 17.66], [-2.701, 5.301, 15.854], [-5.393, 2.49, 15.861], [-1.616, 1.56, 15.854], [-8.09, -0.309, 15.849], [-4.306, -1.245, 15.855], [-3.773, 9.034, 15.841], [-7.014, -4.046, 15.857], [-6.474, 6.226, 15.856], [-9.173, 3.421, 15.848], [-8.632, -2.492, 14.039], [-3.238, 3.116, 14.043], [-7.552, -6.227, 14.039], [-5.929, 0.313, 14.042], [-2.157, -0.618, 14.035], [-9.707, 1.244, 14.03], [-4.854, -3.426, 14.043], [-4.319, 6.85, 14.035], [-7.01, 4.045, 14.042], [-2.158, 7.475, 10.832], [-4.855, 4.672, 10.832], [-1.079, 3.737, 10.832], [-7.552, 1.869, 10.832], [-3.776, 0.934, 10.832], [0.0, 0.0, 10.832], [-6.473, -1.869, 10.832], [-5.934, 8.409, 10.832], [-8.631, 5.606, 10.832], [-2.697, 5.295, 9.022], [-5.394, 2.492, 9.022], [-1.618, 1.557, 9.022], [-8.092, -0.311, 9.022], [-4.316, -1.246, 9.022], [-3.776, 9.032, 9.022], [-7.013, -4.049, 9.022], [-6.473, 6.229, 9.022], [-9.17, 3.426, 9.022], [-8.631, -2.492, 7.2], [-3.237, 3.114, 7.2], [-7.552, -6.229, 7.2], [-5.934, 0.311, 7.2], [-2.158, -0.623, 7.2], [-9.71, 1.246, 7.2], [-4.855, -3.426, 7.2], [-4.316, 6.852, 7.2], [-7.013, 4.049, 7.2]]}}, {"contact_thickness": "2 layers", "contact_strains": [0.0204, 0.0204], "area_A2": 172.38, "weight": 0.555, "values": {"electron_barrier_eV": 0.662, "hole_barrier_eV": 1.285, "work_function_of_slab_underside_eV": 5.076, "vacuum_level_change_on_adding_sheet_eV": -0.719, "rigid_work_of_separation_J_per_m2": 0.262, "spacing_between_outer_planes_A": 3.463}, "largest_force_eV_per_A": 0.015, "structure_from_learned_potential": {"cell_A": [[-1.618, -14.015, 0.0], [11.328, -8.409, 0.0], [0.0, 0.0, 31.072]], "symbols": ["Mo", "S", "Se", "Mo", "S", "Se", "Mo", "S", "Se", "Mo", "S", "Se", "Mo", "S", "Se", "Mo", "S", "Se", "Mo", "S", "Se", "Mo", "S", "Se", "Mo", "S", "Se", "Mo", "S", "Se", "Mo", "S", "Se", "Mo", "S", "Se", "Mo", "S", "Se", "Mo", "S", "Se", "Mo", "S", "Se", "Mo", "S", "Se", "Mo", "S", "Se", "Mo", "S", "Se", "Mo", "S", "Se", "Te", "Te", "Te", "Te", "Te", "Te", "Te", "Te", "Te", "Te", "Te", "Te", "Zr", "Zr", "Zr", "Zr", "Zr", "Zr", "Zr", "Zr", "Zr", "Zr", "Zr", "Zr", "Te", "Te", "Te", "Te", "Te", "Te", "Te", "Te", "Te", "Te", "Te", "Te", "Te", "Te", "Te", "Te", "Te", "Te", "Te", "Te", "Te", "Te", "Te", "Te", "Zr", "Zr", "Zr", "Zr", "Zr", "Zr", "Zr", "Zr", "Zr", "Zr", "Zr", "Zr", "Te", "Te", "Te", "Te", "Te", "Te", "Te", "Te", "Te", "Te", "Te", "Te"], "positions_A": [[6.516, -29.748, 22.323], [6.528, -27.875, 20.793], [6.514, -27.878, 24.003], [4.901, -26.942, 22.318], [4.915, -25.062, 20.805], [4.892, -25.084, 24.013], [3.281, -24.14, 22.328], [3.292, -22.271, 20.8], [3.273, -22.273, 24.011], [11.368, -32.548, 22.343], [11.366, -30.688, 20.799], [11.374, -30.671, 24.01], [9.752, -29.746, 22.326], [9.758, -27.87, 20.802], [9.757, -27.879, 24.01], [8.139, -26.941, 22.334], [8.153, -25.056, 20.833], [8.132, -25.087, 24.039], [6.522, -24.141, 22.355], [6.541, -22.27, 20.841], [6.504, -22.277, 24.047], [4.902, -21.341, 22.344], [4.911, -19.478, 20.81], [4.892, -19.466, 24.018], [3.282, -18.534, 22.324], [3.27, -16.657, 20.801], [3.292, -16.668, 24.01], [12.99, -29.746, 22.319], [12.991, -27.871, 20.793], [12.995, -27.88, 24.004], [11.375, -26.939, 22.332], [11.366, -25.052, 20.829], [11.385, -25.084, 24.036], [9.757, -24.136, 22.376], [9.755, -22.265, 20.867], [9.757, -22.274, 24.072], [8.137, -21.34, 22.386], [8.143, -19.489, 20.846], [8.128, -19.456, 24.051], [6.517, -18.538, 22.344], [6.519, -16.679, 20.798], [6.515, -16.656, 24.008], [4.899, -15.73, 22.319], [4.892, -13.854, 20.792], [4.906, -13.864, 24.002], [3.279, -12.925, 22.336], [3.271, -11.056, 20.807], [3.286, -11.056, 24.016], [12.991, -24.135, 22.349], [12.97, -22.259, 20.834], [13.007, -22.272, 24.04], [11.37, -21.335, 22.382], [11.359, -19.48, 20.843], [11.378, -19.454, 24.049], [9.751, -18.536, 22.363], [9.753, -16.684, 20.81], [9.752, -16.649, 24.018], [0.011, -0.003, 17.266], [-0.796, -7.002, 17.284], [1.63, -3.746, 17.281], [0.833, -10.742, 17.275], [3.251, -7.475, 17.286], [5.678, -4.201, 17.286], [2.451, -14.49, 17.277], [4.867, -11.217, 17.28], [7.285, -7.938, 17.276], [6.488, -14.946, 17.281], [8.9, -11.683, 17.275], [8.107, -18.671, 17.274], [0.288, -15.426, 15.559], [1.094, -8.405, 15.558], [3.524, -5.145, 15.559], [2.711, -12.155, 15.554], [5.13, -8.882, 15.555], [7.567, -5.606, 15.559], [4.337, -15.893, 15.552], [6.749, -12.618, 15.548], [9.175, -9.347, 15.556], [8.379, -16.344, 15.552], [10.801, -13.08, 15.556], [9.996, -20.086, 15.56], [0.551, -13.082, 13.827], [1.362, -6.071, 13.825], [3.79, -2.806, 13.825], [2.978, -9.81, 13.823], [5.407, -6.539, 13.826], [6.219, -17.286, 13.821], [4.596, -13.55, 13.817], [7.021, -10.275, 13.821], [7.834, -21.02, 13.828], [8.645, -14.012, 13.818], [11.07, -10.744, 13.826], [10.266, -17.749, 13.825], [0.0, 0.0, 10.458], [-0.809, -7.008, 10.458], [1.618, -3.737, 10.458], [0.809, -10.745, 10.458], [3.237, -7.475, 10.458], [5.664, -4.204, 10.458], [2.428, -14.482, 10.458], [4.855, -11.212, 10.458], [7.282, -7.942, 10.458], [6.473, -14.95, 10.458], [8.901, -11.679, 10.458], [8.092, -18.687, 10.458], [0.27, -15.417, 8.729], [1.079, -8.409, 8.729], [3.506, -5.139, 8.729], [2.697, -12.146, 8.729], [5.125, -8.876, 8.729], [7.552, -5.606, 8.729], [4.316, -15.884, 8.729], [6.743, -12.614, 8.729], [9.17, -9.343, 8.729], [8.361, -16.351, 8.729], [10.789, -13.081, 8.729], [9.98, -20.088, 8.729], [0.539, -13.081, 7.0], [1.349, -6.073, 7.0], [3.776, -2.803, 7.0], [2.967, -9.811, 7.0], [5.394, -6.54, 7.0], [6.204, -17.285, 7.0], [4.585, -13.548, 7.0], [7.013, -10.278, 7.0], [7.822, -21.023, 7.0], [8.631, -14.015, 7.0], [11.059, -10.745, 7.0], [10.249, -17.752, 7.0]]}, "structure_after_dft": {"cell_A": [[-1.618, -14.015, 0.0], [11.328, -8.409, 0.0], [0.0, 0.0, 31.072]], "symbols": ["Mo", "S", "Se", "Mo", "S", "Se", "Mo", "S", "Se", "Mo", "S", "Se", "Mo", "S", "Se", "Mo", "S", "Se", "Mo", "S", "Se", "Mo", "S", "Se", "Mo", "S", "Se", "Mo", "S", "Se", "Mo", "S", "Se", "Mo", "S", "Se", "Mo", "S", "Se", "Mo", "S", "Se", "Mo", "S", "Se", "Mo", "S", "Se", "Mo", "S", "Se", "Mo", "S", "Se", "Mo", "S", "Se", "Te", "Te", "Te", "Te", "Te", "Te", "Te", "Te", "Te", "Te", "Te", "Te", "Zr", "Zr", "Zr", "Zr", "Zr", "Zr", "Zr", "Zr", "Zr", "Zr", "Zr", "Zr", "Te", "Te", "Te", "Te", "Te", "Te", "Te", "Te", "Te", "Te", "Te", "Te", "Te", "Te", "Te", "Te", "Te", "Te", "Te", "Te", "Te", "Te", "Te", "Te", "Zr", "Zr", "Zr", "Zr", "Zr", "Zr", "Zr", "Zr", "Zr", "Zr", "Zr", "Zr", "Te", "Te", "Te", "Te", "Te", "Te", "Te", "Te", "Te", "Te", "Te", "Te"], "positions_A": [[6.52, -29.745, 22.239], [6.53, -27.872, 20.712], [6.516, -27.875, 23.927], [4.904, -26.939, 22.232], [4.919, -25.061, 20.723], [4.891, -25.083, 23.938], [3.284, -24.139, 22.24], [3.296, -22.27, 20.716], [3.273, -22.272, 23.931], [11.37, -32.546, 22.262], [11.366, -30.688, 20.717], [11.378, -30.665, 23.933], [9.755, -29.742, 22.242], [9.76, -27.865, 20.719], [9.761, -27.876, 23.935], [8.143, -26.937, 22.25], [8.159, -25.05, 20.758], [8.133, -25.088, 23.971], [6.526, -24.139, 22.275], [6.549, -22.268, 20.769], [6.501, -22.278, 23.98], [4.906, -21.339, 22.261], [4.917, -19.477, 20.73], [4.892, -19.466, 23.945], [3.287, -18.532, 22.238], [3.272, -16.654, 20.721], [3.298, -16.668, 23.937], [12.994, -29.744, 22.231], [12.993, -27.867, 20.709], [12.999, -27.88, 23.926], [11.378, -26.935, 22.248], [11.368, -25.045, 20.756], [11.392, -25.086, 23.968], [9.762, -24.134, 22.305], [9.758, -22.261, 20.806], [9.76, -22.273, 24.012], [8.14, -21.337, 22.319], [8.147, -19.491, 20.777], [8.128, -19.451, 23.988], [6.521, -18.536, 22.266], [6.522, -16.68, 20.72], [6.518, -16.652, 23.935], [4.902, -15.728, 22.235], [4.891, -13.853, 20.713], [4.91, -13.862, 23.928], [3.28, -12.922, 22.255], [3.268, -11.056, 20.727], [3.29, -11.052, 23.942], [12.996, -24.132, 22.271], [12.967, -22.256, 20.763], [13.015, -22.27, 23.975], [11.373, -21.331, 22.315], [11.356, -19.482, 20.774], [11.382, -19.447, 23.985], [9.753, -18.533, 22.29], [9.754, -16.686, 20.733], [9.755, -16.642, 23.947], [0.004, -0.005, 17.261], [-0.8, -6.999, 17.282], [1.624, -3.752, 17.276], [0.83, -10.738, 17.271], [3.242, -7.472, 17.282], [5.669, -4.203, 17.28], [2.446, -14.495, 17.275], [4.858, -11.214, 17.281], [7.27, -7.936, 17.273], [6.48, -14.946, 17.284], [8.891, -11.685, 17.276], [8.099, -18.668, 17.27], [0.28, -15.424, 15.549], [1.086, -8.401, 15.544], [3.516, -5.141, 15.541], [2.705, -12.153, 15.546], [5.12, -8.878, 15.543], [7.559, -5.602, 15.546], [4.33, -15.889, 15.544], [6.74, -12.614, 15.544], [9.165, -9.344, 15.549], [8.371, -16.338, 15.545], [10.791, -13.076, 15.545], [9.989, -20.082, 15.55], [0.545, -13.083, 13.817], [1.353, -6.071, 13.809], [3.783, -2.805, 13.81], [2.97, -9.812, 13.81], [5.4, -6.54, 13.809], [6.213, -17.284, 13.809], [4.59, -13.55, 13.807], [7.014, -10.277, 13.81], [7.828, -21.02, 13.818], [8.635, -14.011, 13.808], [11.061, -10.743, 13.816], [10.257, -17.749, 13.813], [0.0, 0.0, 10.6], [-0.809, -7.008, 10.6], [1.618, -3.737, 10.6], [0.809, -10.745, 10.6], [3.237, -7.475, 10.6], [5.664, -4.204, 10.6], [2.428, -14.482, 10.6], [4.855, -11.212, 10.6], [7.282, -7.942, 10.6], [6.473, -14.95, 10.6], [8.901, -11.679, 10.6], [8.092, -18.687, 10.6], [0.27, -15.417, 8.869], [1.079, -8.409, 8.869], [3.506, -5.139, 8.869], [2.697, -12.146, 8.869], [5.125, -8.876, 8.869], [7.552, -5.606, 8.869], [4.316, -15.884, 8.869], [6.743, -12.614, 8.869], [9.17, -9.343, 8.869], [8.361, -16.351, 8.869], [10.789, -13.081, 8.869], [9.98, -20.088, 8.869], [0.539, -13.081, 7.133], [1.349, -6.073, 7.133], [3.776, -2.803, 7.133], [2.967, -9.811, 7.133], [5.394, -6.54, 7.133], [6.204, -17.285, 7.133], [4.585, -13.548, 7.133], [7.013, -10.278, 7.133], [7.822, -21.023, 7.133], [8.631, -14.015, 7.133], [11.059, -10.745, 7.133], [10.249, -17.752, 7.133]]}}], "notes_on_the_results": {"notes": ["the sheet is polar, so its ionisation energy and affinity are those of the side that faces the contact; on the free sheet's far side the vacuum level differs from that side's by −0.74 eV, in r²SCAN"]}, "run_times": ["starting structure from the learned potential PET-MAD, 2 runs (93 to 129 atoms): 31 to 73 s each on 16 vCPUs (AMD EPYC).", "r²SCAN+rVV10 relaxation in our DFT code (93 atoms): 2,730 s on 16 vCPUs (Intel Xeon).", "r²SCAN+rVV10 single point in our DFT code, 2 runs (93 to 129 atoms): 138 to 266 s each on 60 vCPUs (AMD EPYC).", "r²SCAN+rVV10 single points on the whole and its two parts in our DFT code (93 atoms): 716 s on 16 vCPUs (Intel Xeon).", "r²SCAN+rVV10 relaxation in our DFT code (129 atoms): 920 s on 60 vCPUs (AMD EPYC).", "r²SCAN+rVV10 single points on the whole and its two parts in our DFT code (129 atoms): 340 s on 60 vCPUs (Intel Xeon)."]}